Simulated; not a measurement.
{"formula": "Bi2CoTiO6", "space_group": "R3", "property": "altermagnetism and spin splitting", "method": {"name": "r²SCAN+U (U = 2.3 eV on Co and 1.4 eV on Ti)", "program": "dft", "known_error": "Its classing of a given order agreed with a second analysis for all 137 antiferromagnets in our tests, so it is as sure as the calculated order and structure."}, "notes": ["The values leave out spin–orbit coupling.", "The remaining notes are on the crystal's structure and ground state.", "In our tests on oxides, the gap in r²SCAN with a U missed measured ones by 0.5 eV on average, and was about as often too wide as too narrow.", "With spin–orbit coupling a gap in r²SCAN+U is usually too narrow, so it needn't be nearer the real one than the gap without.", "r²SCAN+U can choose the wrong magnetic order, or give one to a crystal that really has none."], "structure": {"cell": {"a": 5.615, "c": 13.967}, "sites": [["Bi", "3a", 0, 0, 0], ["Bi", "3a", 0, 0, 0.4952], ["Co", "3a", 0, 0, 0.7211], ["Ti", "3a", 0, 0, 0.2188], ["O", "9b", 0.1006, 0.7342, 0.7835], ["O", "9b", 0.1029, 0.337, 0.2808]], "relaxed_in": "r²SCAN+U (U = 2.3 eV on Co and 1.4 eV on Ti)", "starting_structure": "a calculated one from the Alexandria database"}, "values": {"is_altermagnet": false, "largest_spin_moment_within_a_sphere_μB": 2.58}, "ground_state": {"method": "r²SCAN+U", "program": "dft", "energy_above_hull_meV_per_atom": 22, "magnetic_order": "antiferromagnetic"}, "notes_on_the_results": {"notes": ["In the calculated order, spins are parallel out to 5.61 Å, and opposed in all of the Co–Co pairs at 5.67 Å and in all at 7.98 Å. The real crystal's pattern can be another.", "It isn't an altermagnet, since a translation takes one spin's atoms to the other's, which makes the two spins' bands the same at every k-point. None of the orders that were searched is one."]}}